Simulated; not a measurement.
{"formula": "Ag2ZnGa2", "space_group": "Cmc2_1", "property": "orbital make-up of the electronic states", "method": {"name": "r²SCAN, with Löwdin's projections of the states", "program": "our DFT code", "known_error": "In our tests on 61 crystals, our DFT code and VASP agreed within 0.05 eV on a centre and 1 point on a share nine times in ten, but another choice of orbitals often changes a share by 10 to 60% of itself, and typically moves a centre by 0.1 eV, or by 0.3 for an early metal's d and 0.7 for a metal's p."}, "notes": ["Our DFT code projects the states on free atoms' orbitals, made orthogonal by Löwdin's method, and our own script averages over energy, so counts and shares are approximate.", "A shell's centre is the mean energy of the middle 80% of its filled states, over all its element's atoms, and its marks are the means around their 10% and 90% points. Its count includes its share of the bonds, so a formally empty shell has one too.", "In our tests against measurement (in arXiv:1505.05245 and arXiv:2007.11150), r²SCAN put the d states of Zn and Cd 1.6 to 3.2 eV too high.", "Energies are from the Fermi level, and states are counted down to −12 eV, or −17 for Zn 3d, Ga 4s and Ga 4p. A shell may have gaps between its marks, so its centre is a mean and needn't be a level. Weight in a distant band can pull a mark far out, and the centre too.", "Densities of states are of both spins, and are converged to about 5%, except beside narrow peaks and in dips. Those at the Fermi level are averaged over about 0.1 eV, so beside a steep edge they take in its tail.", "The rest of the states lies in shells that aren't named, such as most elements' outer s, or in no orbital, as between the atoms. Most metals' empty p shells aren't projected on, so their neighbours' counts and shares take in part of that weight."], "caution": "The crystal's structure or ground state is in some doubt; see the notes after the results.", "structure": {"cell": {"a": 4.473, "b": 12.129, "c": 6.251}, "sites": [["Ag", "4a", 0, 0.111, 0], ["Ag", "4a", 0, 0.3096, 0.2494], ["Zn", "4a", 0, 0.1183, 0.4996], ["Ga", "4a", 0, 0.3141, 0.7375], ["Ga", "4a", 0, 0.5053, 0.4895]], "relaxed_in": "r²SCAN", "starting_structure": "a calculated one from the Alexandria database"}, "values": {"filled_shells": {"Ag 4d": {"electrons_per_atom": 9.8, "centre_eV": -5.42, "lower_mark_eV": -6.6, "upper_mark_eV": -4.2}, "Zn 3d": {"electrons_per_atom": 10.0, "centre_eV": -7.85, "lower_mark_eV": -8.1, "upper_mark_eV": -7.3}, "Ga 4s": {"electrons_per_atom": 1.3, "centre_eV": -6.63, "lower_mark_eV": -9.8, "upper_mark_eV": -1.6}, "Ga 4p": {"electrons_per_atom": 2.6, "centre_eV": -3.74, "lower_mark_eV": -8.0, "upper_mark_eV": -0.7}}, "states_at_the_fermi_level_per_eV_per_atom": 0.23, "mean_states_per_eV_per_atom_in_ranges_from_the_fermi_level": {"−1.5 to 0 eV": 0.29, "−0.3 to 0 eV": 0.23, "0 to 0.3 eV": 0.25, "0 to 1.5 eV": 0.28}, "shares_at_the_fermi_level_percent": {"Ga 4p": 54, "Ga 4s": 13, "Ag 4d": 8, "Zn 3d": 1, "the rest": 24}, "states_at_the_fermi_level_per_eV_per_atom_of_its_element": {"Ag 4d": 0.048, "Zn 3d": 0.007, "Ga 4s": 0.074, "Ga 4p": 0.3}}, "ground_state": {"method": "r²SCAN", "program": "our DFT code", "energy_above_hull_meV_per_atom": 79, "magnetic_order": "none"}, "notes_on_the_results": {"notes": ["Within 1.5 eV of the Fermi level the density of states, per eV and atom and averaged over about 0.1 eV, is highest (0.36) at −1.35 eV. Within 1.5 eV of the Fermi level it is lowest (0.22) at −0.05 eV.", "The remaining notes are on the crystal's structure and ground state.", "The crystal's relaxation moved far from the starting structure."]}, "run_times": {"this_property": ["Our DFT code, r²SCAN single point with density of states (10 atoms, 486 k-points, 2,816-point k-mesh for the density of states): 85 s on 16 vCPUs (Intel Xeon)."]}}